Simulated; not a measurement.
{"formula": "Ca2FePt3Ge4", "space_group": "P-4m2", "property": "magnetic moments under pressure", "method": {"name": "r²SCAN, from cells of slightly less and more volume with the shape and atoms relaxed, at 0 K", "program": "dft", "known_error": "In our tests of r²SCAN on three strongly magnetic metals, the net moment's fall with pressure was within 12% of the measured one in two of them, but three times too small in YFe₂, and in 29 crystals whose d ln m/d ln V was 1 or more, another meta-GGA found no magnetic order in half, and typically differed by a factor of two in the rest."}, "notes": ["The values leave out spin–orbit coupling.", "The remaining notes are on the crystal's structure and ground state.", "r²SCAN puts the magnetic metals Cr, Fe and Co too low in energy beside many of their compounds, so one that has been made can seem unstable, most of all where that element is among its competing phases.", "r²SCAN can give a metal moments that are too large, or that the real one lacks, and can choose the wrong order."], "structure": {"cell": {"a": 4.214, "c": 10.408}, "sites": [["Ca", "2g", 0, 0.5, 0.2478], ["Fe", "1a", 0, 0, 0], ["Pt", "1b", 0.5, 0.5, 0], ["Pt", "2g", 0, 0.5, 0.63], ["Ge", "1c", 0.5, 0.5, 0.5], ["Ge", "1d", 0, 0, 0.5], ["Ge", "2g", 0, 0.5, 0.8702]], "relaxed_in": "r²SCAN", "starting_structure": "a calculated one from the Alexandria database"}, "values": {"log_moment_slope_with_log_volume": 0.68, "hydrostatic_bulk_modulus_GPa": 110}, "ground_state": {"method": "r²SCAN", "program": "dft", "energy_above_hull_meV_per_atom": 38, "magnetic_order": "antiferromagnetic"}, "notes_on_the_results": {"notes": ["With 2% less and more volume (steps of 0.02 in ln V), and the shape and atoms relaxed, in the same magnetic order, the pressure changes by +2.31 and −2.10 GPa, which is a bulk modulus of 110 GPa. Each 1% of volume changes a by 0.42% and c by 0.16%.", "The integral of the spin density's size, which is 0.35 μB per atom, changes by −1.43% when squeezed and by +1.30% when stretched, so d ln m/d ln V is 0.68."]}, "run_times": {"this_property": ["r²SCAN relaxation in a fixed cell, 5 runs (20 atoms, 294 k-points, spin-polarised): from 72 s to 1.7 min (both of those: 3 steps) on 16 vCPUs, summing to 7.2 min."]}}